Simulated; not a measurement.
{"formula": "Sc2ZrCu4Ge4", "space_group": "Immm", "property": "orbital make-up of the electronic states", "method": {"name": "r²SCAN, with Löwdin's projections of the states", "program": "our DFT code", "known_error": "In our tests on 61 crystals, our DFT code and VASP agreed within 0.05 eV on a centre and 1 point on a share nine times in ten, but another choice of orbitals often changes a share by 10 to 60% of itself, and typically moves a centre by 0.1 eV, or by 0.3 for an early metal's d and 0.7 for a metal's p."}, "notes": ["Our DFT code projects the states on free atoms' orbitals, made orthogonal by Löwdin's method, and our own script averages over energy, so counts and shares are approximate.", "A shell's centre is the mean energy of the middle 80% of its filled states, over all its element's atoms, and its marks are the means around their 10% and 90% points. Its count includes its share of the bonds, so a formally empty shell has one too.", "Energies are from the Fermi level, and states are counted down to −12 eV, or −17 for Sc 3d, Zr 4d, Ge 4s and Ge 4p. A shell may have gaps between its marks, so its centre is a mean and needn't be a level. Weight in a distant band can pull a mark far out, and the centre too.", "Densities of states are of both spins, and are converged to about 5%, except beside narrow peaks and in dips. Those at the Fermi level are averaged over about 0.1 eV, so beside a steep edge they take in its tail.", "The rest of the states lies in shells that aren't named, such as most elements' outer s, or in no orbital, as between the atoms. Most metals' empty p shells aren't projected on, so their neighbours' counts and shares take in part of that weight.", "The d shell of Sc is wide enough to take in part of the neighbours' states, so its weight in the filled states and at the Fermi level can be too high."], "structure": {"cell": {"a": 4.006, "b": 6.515, "c": 13.215}, "sites": [["Sc", "4i", 0, 0, 0.3737], ["Zr", "2b", 0, 0.5, 0.5], ["Cu", "8l", 0, 0.1922, 0.1718], ["Ge", "4g", 0, 0.3052, 0], ["Ge", "4j", 0.5, 0, 0.2177]], "relaxed_in": "r²SCAN", "starting_structure": "a calculated one from the Open Quantum Materials Database"}, "values": {"filled_shells": {"Sc 3d": {"electrons_per_atom": 1.9, "centre_eV": -2.48, "lower_mark_eV": -7.1, "upper_mark_eV": -0.5}, "Zr 4d": {"electrons_per_atom": 3.1, "centre_eV": -2.57, "lower_mark_eV": -6.9, "upper_mark_eV": -0.6}, "Cu 3d": {"electrons_per_atom": 9.7, "centre_eV": -3.87, "lower_mark_eV": -4.9, "upper_mark_eV": -2.6}, "Ge 4s": {"electrons_per_atom": 1.4, "centre_eV": -9.61, "lower_mark_eV": -11.2, "upper_mark_eV": -4.7}, "Ge 4p": {"electrons_per_atom": 3.4, "centre_eV": -3.65, "lower_mark_eV": -6.5, "upper_mark_eV": -1.3}}, "states_at_the_fermi_level_per_eV_per_atom": 0.27, "mean_states_per_eV_per_atom_in_ranges_from_the_fermi_level": {"−1.5 to 0 eV": 0.34, "−0.3 to 0 eV": 0.21, "0 to 0.3 eV": 0.32, "0 to 1.5 eV": 0.44}, "shares_at_the_fermi_level_percent": {"Sc 3d": 30, "Zr 4d": 29, "Ge 4p": 21, "Cu 3d": 10, "Ge 4s": 2, "the rest": 9}, "states_at_the_fermi_level_per_eV_per_atom_of_its_element": {"Sc 3d": 0.45, "Zr 4d": 0.84, "Cu 3d": 0.073, "Ge 4s": 0.013, "Ge 4p": 0.15}}, "ground_state": {"method": "r²SCAN", "program": "our DFT code", "energy_above_hull_meV_per_atom": 0, "magnetic_order": "none"}, "notes_on_the_results": {"notes": ["Within 1.5 eV of the Fermi level the density of states, per eV and atom and averaged over about 0.1 eV, is highest (0.63) at the lower end of that range. Within 1.5 eV of the Fermi level it is lowest (0.20) at −0.25 eV."]}, "run_times": {"this_property": ["Our DFT code, r²SCAN single point with density of states (11 atoms, 9×9×9 k-mesh, 17×17×17 k-mesh for the density of states): 70 s on 16 vCPUs (AMD EPYC)."]}}